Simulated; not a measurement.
{"formula": "KLaTe2", "space_group": "R-3m", "property": "point defect", "of": {"defect": "Zr on La's site"}, "method": {"name": "r²SCAN+rVV10 supercell at one k-point, searched from several starting structures in PBEsol, corrected for its size, and set against HSE06's band edges", "program": "VASP 6.6.1, with our DFT code for the band edges and the permittivity, and pydefect 0.10.1 for the correction"}, "notes": ["Charges from +1 to −1 were calculated, in a supercell of 48 atoms whose images lie 12.7 Å apart. There, at one mean-value k-point, away from Γ, VASP relaxed eleven defect structures with PBEsol, and then, with r²SCAN+rVV10, the best at each charge that the defect held. A relaxation stops, often at its first step in the second functional, once it is predicted to gain under 4 meV more in the first or 8 meV in the second, and that gain is counted. One that runs out of steps may have up to 50 meV left. The size correction (after Kumagai and Oba) uses a static permittivity of 7.5 to 13.7 by axis.", "Where Zr has a partly filled d or f shell, its levels are less sure, since r²SCAN misplaces such a shell. Much of the conduction-band bottom lies on La, whose 4f levels r²SCAN+rVV10 misplaces, so the defect's levels are less sure than usual.", "Only the nearest neighbours are listed, so longer bonds may be left out.", "The remaining notes are on the crystal's structure and ground state.", "The gap in r²SCAN+rVV10 is typically 20 to 30% too narrow, by our tests.", "With spin–orbit coupling a gap in r²SCAN+rVV10 is usually too narrow, so it needn't be nearer the real one than the gap without."], "structure": {"cell": {"a": 4.686, "c": 24.219}, "sites": [["K", "3a", 0, 0, 0], ["La", "3b", 0, 0, 0.5], ["Te", "6c", 0, 0, 0.2402]], "relaxed_in": "r²SCAN+rVV10", "starting_structure": "a measured one from the Crystallography Open Database"}, "values": {"host_band_gap_eV": 2.2, "stable_charges": [1, 0], "further_charges_may_be_stable": true, "transition_levels": [{"charges": "+1/0", "above_valence_band_eV": 1.53, "below_conduction_band_eV": 0.67, "kind": "electron localised at the defect"}], "formation_energy_with_fermi_level_at_valence_band_top_eV": {"+1": -1.12, "0": 0.41, "-1": 2.69}, "formation_energy_with_fermi_level_in_mid_gap_eV": -0.02, "growth_for_these_energies": {"favours_the_defect": "most", "chemical_potentials_from_elements_at_0_K_eV": {"Zr": -1.05, "La": -3.31}, "in_equilibrium_with": ["solid ZrTe from the Materials Project", "solid K₂ZrTe₃ from OQMD"]}, "unpaired_electrons": {"+1": 0, "0": 1}, "capture_of_a_carrier": {"charge_before": 0, "captures": "hole", "zero_phonon_line_eV": 1.53, "relaxation_energy_eV": 0.25, "mean_phonon_energy_meV": 16, "huang_rhys_factor": 15.6, "classical_barrier_to_nonradiative_capture_eV": 1.63, "emission_peak_if_radiative_eV": 1.28, "emission_width_at_300_K_eV": 0.27}}, "ground_state": {"method": "r²SCAN+rVV10", "program": "our DFT code", "energy_above_hull_meV_per_atom": 0, "magnetic_order": "none"}, "notes_on_the_results": {"notes": ["Aligned by the mean electrostatic potential, HSE06's valence-band top lies 0.18 eV below r²SCAN+rVV10's, and its conduction-band bottom 0.11 eV above r²SCAN+rVV10's, whose gap is 1.91 eV with the supercell's settings. These values leave out spin–orbit coupling, which narrows the ground state's gap by 0.25 eV. Unless it is said below, a deep level stays put while those edges move, so its depth changes by that edge's shift.", "At the level (+1/0) the electron is localised on a single Zr (one with 6 Te neighbours). Its energy is taken from the orbital that it fills, in the distorted cell with that orbital empty, since r²SCAN would spread it out, and moves with the conduction-band bottom from r²SCAN to HSE06. It isn't known whether the defect can turn negative, since no starting structure put a second electron into the first one's distortion.", "At a charge of +1, it has 6 Te at 2.97 Å, where La had 6 Te at 3.24 Å. At a charge of 0 the defect has the localised electron. 74% of its orbital is on one Zr. The Zr's 6 bonds to Te, of 2.97 Å, lengthen by between 0.03 and 0.06 Å.", "At a charge of 0 the defect can capture a hole from the valence-band top, which frees 1.53 eV. The atoms then move, by 2.3 amu^½ Å in mass-weighted distance, and give 0.25 eV to phonons, so the emission peaks at 1.28 eV. Of that relaxation, 0.13 eV is the correction for the cell's size, mostly for the ions' polarisation beyond it. The motion and its forces are only those within the cell. By the forces that set off that motion, the phonons' mean energy is 16 meV, and so the Huang–Rhys factor is 16. That makes the band 0.15 eV wide at half its height in the cold, and 0.27 eV at 300 K. The two states' parabolas cross 1.6 eV up, which is the classical barrier to capture without light. Any error in HSE06's gap passes into these energies. Stiff modes rule the phonons' mean energy, so the Huang–Rhys factor is a lower bound. This isn't the light of a transition within Zr's own d or f shells, which wasn't calculated. In our tests in GaN, this method's emission peaks were 0.15 to 0.9 eV too low.", "With the Fermi level less than 1.12 eV above the valence-band top its energy is below zero, so it would form until it had pushed the Fermi level back."], "on_the_method": {"known_error": "Twenty donors' levels were 0.15 eV from measured ones on average, but the seven deeper than 0.1 eV were 0.4 off and the worst 1.4; formation energies were 0.5 eV off for Schottky and Frenkel pairs, nearly all in halides, and a like calculation of neutral oxygen vacancies was 0.8 eV off."}}, "run_times": {"this_property": ["Our DFT code, r²SCAN single point, 2 runs (4 atoms): 5 s (64 k-points) and 7 s (256 k-points) on 4 vCPUs (AMD EPYC).", "Our DFT code, r²SCAN single point with band energies, 2 runs (4 atoms, 64 k-points): 5 s (bands at 13 k-points) and 7 s (bands at 48 k-points) on 4 vCPUs (AMD EPYC).", "Our DFT code, HSE06 single point with band energies (4 atoms, 64 k-points, bands at 1 k-point): 24 s on 16 vCPUs (AMD EPYC).", "Our DFT code, r²SCAN single point with band energies (4 atoms, 108 k-points, bands at 4 k-points): 6 s on 4 vCPUs (AMD EPYC).", "Our DFT code, r²SCAN DFPT Γ-point phonons, permittivity and Born charges with their ground state (4 atoms, 108 k-points, further k-points of its own for the field's response): 29 s on 4 vCPUs (AMD EPYC).", "pydefect, finite-size charge corrections, 17 runs: 2 to 4 s each on 4 vCPUs (AMD EPYC), summing to 42 s.", "Its runs, timed or not, include those on the perfect crystal, and any on an element, but not those behind its hull of competing phases."]}}